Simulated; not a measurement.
{"material": "amorphous Sb₄₇Te₅₃", "nominal_atomic_percent": {"Sb": 47.0, "Te": 53.0}, "how_its_cells_were_made": "A learned potential (a NEP) cooled 6 melts of about 100 atoms (starting temperature 1200 K) at 2.1 to 6.3 K/ps, under 0.3 GPa, and another, PET-MAD, annealed them. VASP, in r²SCAN+rVV10 without spin, then relaxed each glass's atoms and volume at 0 K. The melts were cooled under a load, which was chosen to bring six trial glasses near their measured densities. So fast a quench leaves more disorder than a real glass has, and the composition may really crystallise or unmix.", "cell": "Number 5 of 6. One cell's values scatter about the glass's.", "atoms_in_the_cell": {"Sb": 46, "Te": 52}, "structure": {"method": "A learned potential's quench, last relaxed in r²SCAN+rVV10 by our DFT code.", "cubic_cell_side_angstrom": 15.033, "positions_angstrom": {"Sb": [[3.93, 12.59, 0.33], [0.81, 12.57, 10.09], [6.03, 8.5, 9.18], [4.36, 0.61, 3.99], [3.47, 12.08, 9.1], [7.65, 14.41, 1.45], [14.57, 6.15, 6.55], [4.74, 6.02, 8.42], [0.02, 12.28, 7.3], [7.46, 11.45, 5.28], [12.2, 12.08, 12.59], [1.98, 0.13, 12.87], [12.27, 0.22, 5.05], [1.03, 3.25, 0.33], [5.67, 7.46, 5.17], [14.28, 0.68, 13.68], [7.89, 4.05, 4.95], [10.13, 9.43, 13.99], [11.02, 11.62, 6.22], [6.52, 6.8, 0.54], [12.64, 1.95, 8.44], [4.92, 2.01, 14.57], [7.63, 12.1, 9.29], [11.53, 5.97, 3.66], [12.66, 6.13, 0.97], [9.89, 5.24, 8.64], [0.31, 7.71, 13.21], [1.97, 6.74, 9.3], [13.65, 12.59, 15.03], [3.19, 11.14, 4.75], [0.23, 9.15, 2.3], [10.19, 4.95, 13.01], [4.7, 9.88, 13.01], [4.49, 0.88, 9.3], [3.54, 9.51, 10.4], [0.68, 14.49, 3.62], [11.0, 14.54, 7.8], [13.61, 4.16, 4.61], [11.55, 13.82, 1.63], [8.2, 1.43, 12.04], [2.3, 3.28, 6.37], [11.74, 8.29, 10.68], [9.38, 12.78, 13.24], [6.05, 4.62, 10.7], [5.93, 9.55, 1.57], [8.7, 0.75, 6.55]], "Te": [[8.5, 6.43, 6.35], [9.57, 13.92, 10.25], [5.07, 13.58, 10.93], [3.55, 4.45, 0.15], [7.78, 8.88, 3.62], [13.11, 1.17, 2.47], [13.16, 9.82, 0.53], [13.77, 8.96, 4.74], [14.6, 9.16, 10.9], [1.99, 12.36, 13.25], [6.41, 1.91, 2.07], [0.13, 3.27, 12.67], [12.77, 10.95, 8.31], [0.27, 5.56, 1.83], [1.44, 11.73, 2.41], [9.09, 10.11, 7.78], [5.34, 10.31, 6.86], [11.87, 3.62, 0.02], [10.61, 2.69, 11.31], [1.38, 0.32, 10.06], [11.4, 3.29, 6.26], [5.82, 7.28, 12.9], [9.92, 0.43, 14.86], [9.38, 7.14, 0.44], [1.48, 9.87, 6.86], [3.73, 2.91, 11.14], [13.31, 12.72, 4.29], [2.83, 0.01, 1.27], [2.44, 9.07, 14.57], [9.29, 11.46, 0.8], [12.86, 14.63, 11.51], [14.63, 0.92, 6.76], [8.23, 10.26, 12.06], [7.21, 2.28, 9.4], [2.05, 2.34, 3.68], [5.63, 12.54, 3.25], [2.25, 6.0, 5.54], [5.65, 5.13, 3.59], [11.12, 9.52, 4.2], [11.77, 7.28, 8.02], [8.73, 6.74, 10.69], [9.46, 14.5, 4.14], [6.17, 13.94, 14.07], [0.13, 4.58, 8.85], [2.53, 13.87, 5.81], [2.18, 5.94, 12.0], [12.63, 5.98, 11.99], [7.24, 3.58, 13.69], [5.0, 2.44, 6.31], [9.69, 4.05, 2.74], [3.78, 8.39, 3.1], [6.72, 13.85, 7.14]]}}, "density": {"method": "The volume that VASP's r²SCAN+rVV10 gave after the learned potential's quench.", "known_error": "It was about 4% under the measured density in 32 chalcogenide glasses and films.", "g_per_cm3": 5.98}, "thermal_conductivity": {"method": "Calculated by the harmonic theory of Allen and Feldman, in r²SCAN+rVV10 without spin, by our plane-wave PAW DFT code. That relaxed the cell's atoms again at its volume, to 0.003 eV/Å, and found its force constants by perturbation theory, at 300 eV and Γ. They were interpolated to 4×4×4 wavevectors. The long-ranged forces of the Born charges are left out in this cell, where the filled and empty levels at that k-point, which may be a defect's, lie within 0.5 eV, and the levels there are smeared by 0.05 eV. A mode's diffusivity sums its couplings to the others by the heat flux, and we gave that sum's delta function a Gaussian's standard deviation of 0.26 meV, which is four spacings of the lower half of the modes. The modes have Bose–Einstein statistics, and the structure is frozen at every temperature. Anharmonicity, the long free paths of sound waves, any electrons' heat and a film's interfaces are left out.", "known_error": "It usually reads low, and it failed its check on changes. For about 35 chalcogenide glasses and films at room temperature, it gave a median of about 0.75 of the measured value, and 0.6 to 1.15 for eight in ten. Most bulk selenides read about 0.7, as did Ge₂Sb₂Te₅, the best-measured film, while one laboratory's films and two Te-rich glasses mostly read high. It followed the changes among bulk Ge–Ga–Se glasses, but among like tellurides it did worse than assuming none. Other temperatures are unchecked, and many such glasses soften or crystallise below 600 K.", "cautions": ["Some of these results are doubtful; see the notes after them."], "at_300_k_w_per_m_k": 0.168, "along_x_y_and_z_at_300_k_w_per_m_k": [0.186, 0.148, 0.169], "by_temperature_w_per_m_k": {"100 K": 0.157, "150 K": 0.163, "200 K": 0.166, "250 K": 0.167, "300 K": 0.168, "400 K": 0.168, "500 K": 0.169, "600 K": 0.169}, "notes_on_the_results": {"cautions": ["In this cell, some interpolated modes away from Γ are imaginary, and are left out."]}}, "notes_on_the_results": {"remarks": ["6 of the 6 melts showed Bragg peaks at first, and ended amorphous only when cooled again, faster."]}, "run_times": ["r²SCAN+rVV10 relaxation, perturbation theory and Allen–Feldman sums in our DFT code (98 atoms): 3,294 s on 16 vCPUs (AMD EPYC)."]}